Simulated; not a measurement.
{"formula": "Mg2Ga6Ge", "space_group": "Immm", "property": "Bader charges", "method": {"name": "r²SCAN, with Bader's analysis of the density", "program": "our DFT code", "known_error": "In our tests on over 100 crystals, our DFT code's and VASP's mean charges of an element differed by 0.01 e in the median, and by about 0.3 e at most, in perchlorates, where our DFT code's match a calculation with all the electrons."}, "notes": ["Sites are numbered by element in the order of the structure's list, and are given only where an element's atoms differ by 0.05 e or more.", "A Bader charge is not an oxidation state: in a salt it's usually smaller, and in an alloy it also counts how the atoms share the space.", "Our own script averages the atoms' charges, and gives any maximum of the density on a bond between two like atoms of a non-metal or metalloid to those atoms.", "Electrons between the atoms, as in an electride, count as an atom's unless the density has a maximum there."], "values": {"mean_charges_e": {"Mg": 1.52, "Ga": -0.37, "Ge": -0.81}, "charges_of_unlike_sites_e": {"Ga1": -0.71, "Ga2": -0.2}, "mean_basin_volumes_Å3": {"Mg": 6.9, "Ga": 21.1, "Ge": 24.8}}, "structure": {"cell": {"a": 2.975, "b": 8.392, "c": 13.203}, "sites": [["Mg", "4g", 0, 0.3001, 0], ["Ga", "4i", 0, 0, 0.3529], ["Ga", "8l", 0, 0.3368, 0.3162], ["Ge", "2b", 0, 0.5, 0.5]], "relaxed_in": "r²SCAN", "starting_structure": "a calculated one from the Alexandria database"}, "ground_state": {"method": "r²SCAN", "program": "our DFT code", "energy_above_hull_meV_per_atom": 161, "magnetic_order": "none"}, "run_times": {"this_property": ["Our DFT code, r²SCAN single point with Bader charges (9 atoms, 576 k-points): 29 s on 4 vCPUs (AMD EPYC)."]}}